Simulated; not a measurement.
{"film": "amorphous GeSe", "guest": "Rh", "charge": "+1", "method": "Plane-wave PAW DFT in our DFT code, at Γ, in fixed periodic cells with one added atom of the guest. Many starts were proposed by a learned potential, and r²SCAN found every structure here, with a cutoff of 330 eV, coarse grids and a held total spin. Energies are single points at those structures, with a free spin and the program's search for lower electronic states, in r²SCAN, r²SCAN+rVV10 and PBEsol at 570 eV, and in HSE06 and DD-PBE0 at 510 eV. (The cutoffs are smooth, and the program's warnings quote their upper ends, 10% higher.) Another method may prefer another site, spin or path than r²SCAN's. DD-PBE0 is PBE0 with 1/ε∞ of exact exchange, here 0.11. A full shell with a wide gap was tested for a magnetic state only in r²SCAN. There is no spin–orbit coupling, and no thermal or zero-point term. A cell's highest filled and lowest empty Kohn–Sham levels are given where they lie at the guest, shifted for its images, which can put them outside the gap.", "cells": "The film is modelled by 6 periodic cells, with no surface, which were chosen from 10 for a low energy and a wide gap. First a learned NEP potential quenched them from the melt at a median rate of about 0.5 K/ps under 0.3 GPa, and the learned PET-MAD-S 1.6 annealed those. r²SCAN, in an earlier build of our DFT code, then aged each by keeping whichever of over 100 local disturbances lowered it, and r²SCAN+rVV10 relaxed it to zero stress. This record uses 2 of them.", "check_against_measurements": "This film and charge haven't been checked. In the method's main check, which it missed, singly charged ions' barriers in SiO₂ and As₂Se₃ were about a quarter too low. Six looser comparisons were from 56% too low to 31% too high, and four disputed or doubtful measurements were missed by factors of 2 to 9.", "known_errors": "Cells' barriers scatter by a median 21% of their mean. A missed chain leaves a barrier too high, and a missed site too low. Searched twice as hard from another seed, 11 barriers under 2.8 eV moved by a mean of 7% (37% at worst). Higher ones are usually too high: 11 moved by a mean of 12% (39% at worst), mostly downwards. The RPA, at r²SCAN's structures, differed from 113 full shells' barriers by a mean of 4%, and VASP's r²SCAN from 14 barriers by 1%. In cells four times as large, 9 barriers at charge +1 moved by a mean of 1.4%, and 3 other saddles weren't found again. Real films have rarer and deeper traps, and other defects, than a few small cells do.", "film_alone": {"atoms_in_a_cell": {"Ge": 52, "Se": 52}, "density_g_per_cm3": 4.72, "r²SCAN_permittivity_at_Γ_as_a_median_of_three_cells": {"static": 15.19, "optical": 8.98}, "gap_at_Γ_eV": {"r²SCAN": 0.98, "r²SCAN+rVV10": 0.97, "PBEsol": 0.78, "HSE06": 1.33, "DD-PBE0": 1.3}}, "definitions": "A cell's barrier is the highest top on the lowest chain of hops found that takes the guest from its lowest site to a site at least 10 Å away, and counts from the lowest site. The search, in r²SCAN, pulled the guest from the low sites in many directions, ran elastic bands between some of them, converged the saddles that mattered, and relaxed to both sides of each. The other methods were run only at the first site and r²SCAN's one or two highest tops, so they can miss their own highest. It's that atom's own barrier, with no field and no other defect. The charge is the whole cell's, and the barrier has no correction for its images. The film's strain energy is that of its atoms as they stand, with the guest taken away, over the untouched film. Its lasting change compares the last site with the first, each emptied and relaxed. Two of the film's atoms count as bonded up to 0.33 Å over their covalent radii's sum, unless both are Si, Ge, B or P and they share two or more N, O or C neighbours. A bond is listed as broken or made only if their distance also changes by over 0.5 Å, and a metal's contacts with metals, Si or Ge aren't listed.", "this_charge's_mean_energy_over_the_stablest_at_mid-gap_eV": {"r²SCAN": 0.0, "HSE06": 0.0}, "mean_barrier_eV": {"r²SCAN": 2.27, "r²SCAN+rVV10": 2.26, "PBEsol": 2.0, "HSE06": 2.32, "DD-PBE0": 2.12}, "methods_spread_percent_of_r²SCAN's": 14, "methods_agree_on_the_cells'_order": true, "rates": {"about": "log₁₀ of the rate a second of such a move, from each method's mean barrier, with an assumed prefactor of 10¹³ a second, no field, and the film and the charge unchanged. An error of 0.2 eV is 1.5 powers of ten at 400 °C.", "100 °C": {"r²SCAN": -17.7, "r²SCAN+rVV10": -17.5, "PBEsol": -14.0, "HSE06": -18.3, "DD-PBE0": -15.6, "r²SCAN's_slowest_and_fastest_cells": [-21.0, -14.3]}, "400 °C": {"r²SCAN": -4.0, "r²SCAN+rVV10": -3.9, "PBEsol": -2.0, "HSE06": -4.4, "DD-PBE0": -2.9, "r²SCAN's_slowest_and_fastest_cells": [-5.9, -2.2]}}, "by_cell": {"cell 1": {"search": "5 paths that a learned potential proposed, 136 pulls (28 of them drawing together atoms of the film that had lost a bond) and 15 bands met 135 sites and 22 converged saddles, in 8,219 force calls, of which the last 3,887 gained little or nothing.", "barrier_eV": {"r²SCAN": 2.02, "r²SCAN+rVV10": 1.99, "PBEsol": 1.71, "HSE06": 2.1, "DD-PBE0": 1.85}, "r²SCAN": {"lowest_site": {"film's_bonds_changed": {"broken": {"Ge–Ge": 1}}, "neighbours_Å": "Ge 2.41, Ge 2.45, Se 2.45, Ge 2.45, Se 2.57, Se 2.65", "guest's_Bader_charge_e": -0.15, "cell's_moment_μB": 0, "film's_strain_energy_eV": 1.13, "atoms_within_3.6_Å_of_the_guest_xyz": "Ge -1.53 1.84 -0.34; Ge 1.92 1.51 0.13; Se 0.09 0.18 2.44; Ge -1.93 -1.47 0.34; Se 0.23 0.00 -2.56; Se 1.31 -2.28 -0.34"}, "highest_top": {"distance_from_the_lowest_site_Å": 5.7, "film's_bonds_changed_since_then": {"broken": {"Ge–Ge": 2}, "made": {"Ge–Ge": 1, "Ge–Se": 1}}, "neighbours_Å": "Ge 2.34, Ge 2.46, Se 2.48, Se 2.59, Se 2.93, Ge 3.03, Ge 3.17", "guest's_Bader_charge_e": -0.17, "cell's_moment_μB": 0, "film's_strain_energy_eV": 1.17, "atoms_within_3.6_Å_of_the_guest_xyz": "Ge 1.14 2.03 -0.28; Ge -0.87 1.17 1.98; Se -1.79 0.78 -1.53; Se 0.33 -1.73 1.90; Se 1.99 0.58 -2.07; Ge -1.58 -2.37 -1.02; Ge -2.01 -2.04 1.37; Ge 2.94 -1.25 -0.64"}, "hops": [{"top_eV": 1.21, "neighbours_at_the_top_Å": "Ge 2.33, Ge 2.35, Se 2.44, Se 2.46, Se 3.14", "next_site_eV": 0.85, "neighbours_there_Å": "Ge 2.32, Ge 2.38, Ge 2.44, Se 2.49, Se 2.51", "guest_moves_Å": 1.4, "film's_largest_move_Å": 0.9}, {"top_eV": 1.83, "neighbours_at_the_top_Å": "Ge 2.24, Ge 2.32, Ge 2.57, Se 2.62, Se 2.74", "next_site_eV": 1.52, "neighbours_there_Å": "Ge 2.25, Ge 2.40, Ge 2.46, Se 2.56, Se 2.58", "guest_moves_Å": 2.0, "film's_largest_move_Å": 0.8}, {"top_eV": 1.74, "neighbours_at_the_top_Å": "Ge 2.26, Ge 2.39, Se 2.50, Se 2.51, Ge 3.07", "next_site_eV": 1.24, "neighbours_there_Å": "Ge 2.35, Ge 2.37, Se 2.53, Ge 2.54, Se 3.01", "guest_moves_Å": 1.7, "film's_largest_move_Å": 1.1}, {"top_eV": 2.02, "top_is": "the highest point of a pull or a band, as no saddle converged", "neighbours_at_the_top_Å": "Ge 2.34, Ge 2.46, Se 2.48, Se 2.59, Se 2.93, Ge 3.03, Ge 3.17", "next_site_eV": 1.02, "neighbours_there_Å": "Ge 2.30, Ge 2.38, Se 2.47, Se 2.48, Se 2.57", "guest_moves_Å": 3.2, "film's_largest_move_Å": 1.0}, {"top_eV": 1.93, "neighbours_at_the_top_Å": "Ge 2.34, Se 2.41, Se 2.48, Ge 2.49, Se 3.07", "next_site_eV": 1.39, "neighbours_there_Å": "Ge 2.40, Ge 2.44, Se 2.44, Ge 2.48, Se 2.53, Se 2.66", "guest_moves_Å": 2.9, "film's_largest_move_Å": 0.9, "lesser_sites_passed": 4}], "film's_bonds_changed_at_the_end": {"broken": {"Ge–Ge": 1, "Ge–Se": 1}, "made": {"Ge–Se": 2, "Ge–Ge": 1}}, "lasting_change_in_the_film_eV": 0.0}}, "cell 2": {"search": "6 paths that a learned potential proposed, 121 pulls (38 of them drawing together atoms of the film that had lost a bond) and 4 bands met 170 sites and 27 converged saddles, in 9,724 force calls, of which the last 3,918 gained little or nothing.", "barrier_eV": {"r²SCAN": 2.52, "r²SCAN+rVV10": 2.53, "PBEsol": 2.29, "HSE06": 2.55, "DD-PBE0": 2.39}, "r²SCAN": {"lowest_site": {"film's_bonds_changed": {"broken": {"Ge–Se": 2}, "made": {"Ge–Se": 1}}, "neighbours_Å": "Ge 2.35, Ge 2.40, Ge 2.42, Se 2.55, Se 2.59, Se 2.64", "guest's_Bader_charge_e": -0.2, "cell's_moment_μB": 0, "film's_strain_energy_eV": 1.37, "atoms_within_3.6_Å_of_the_guest_xyz": "Ge -0.05 1.64 -1.68; Ge 1.85 1.11 1.07; Ge 1.40 -1.06 -1.67; Se -1.94 -1.23 -1.10; Se 0.04 -1.58 2.05; Se -1.35 1.73 1.47"}, "highest_top": {"distance_from_the_lowest_site_Å": 4.5, "film's_bonds_changed_since_then": {"broken": {"Ge–Se": 3}, "made": {"Ge–Se": 3, "Ge–Ge": 1}}, "neighbours_Å": "Ge 2.38, Se 2.39, Ge 2.46, Se 2.55, Ge 2.70, Se 2.73", "guest's_Bader_charge_e": -0.14, "cell's_moment_μB": 0, "film's_strain_energy_eV": 1.72, "atoms_within_3.6_Å_of_the_guest_xyz": "Ge -0.75 2.14 -0.72; Se 1.87 0.98 1.12; Ge -0.53 -2.35 0.48; Se -2.26 -1.03 -0.60; Ge 0.85 -0.82 2.42; Se -0.09 0.77 -2.61; Ge 3.07 -0.12 -1.61; Ge -0.74 0.96 3.25"}, "hops": [{"top_eV": 2.11, "neighbours_at_the_top_Å": "Ge 2.28, Ge 2.38, Ge 2.43, Se 2.56, Se 2.62", "next_site_eV": 0.67, "neighbours_there_Å": "Ge 2.34, Ge 2.36, Ge 2.45, Ge 2.49, Se 2.57, Se 2.60", "guest_moves_Å": 1.9, "film's_largest_move_Å": 2.6, "lesser_sites_passed": 5}, {"top_eV": 1.41, "neighbours_at_the_top_Å": "Ge 2.35, Se 2.38, Ge 2.41, Se 2.48, Ge 2.62", "next_site_eV": 0.56, "neighbours_there_Å": "Se 2.40, Ge 2.42, Ge 2.42, Se 2.46, Ge 2.47, Se 2.60", "guest_moves_Å": 1.9, "film's_largest_move_Å": 1.2, "lesser_sites_passed": 2}, {"top_eV": 2.52, "neighbours_at_the_top_Å": "Ge 2.38, Se 2.39, Ge 2.46, Se 2.55, Ge 2.70, Se 2.73", "next_site_eV": 1.28, "neighbours_there_Å": "Ge 2.39, Ge 2.42, Se 2.49, Se 2.52, Se 2.61, Se 2.88", "guest_moves_Å": 5.7, "film's_largest_move_Å": 1.3, "lesser_sites_passed": 8}, {"top_eV": 2.49, "neighbours_at_the_top_Å": "Ge 2.33, Se 2.43, Se 2.51, Se 2.52, Se 3.06", "next_site_eV": 1.49, "neighbours_there_Å": "Ge 2.33, Ge 2.36, Se 2.41, Se 2.43, Se 2.83", "guest_moves_Å": 3.5, "film's_largest_move_Å": 1.4, "lesser_sites_passed": 7}, {"top_eV": 2.1, "neighbours_at_the_top_Å": "Ge 2.30, Ge 2.33, Se 2.38, Se 2.46", "next_site_eV": 1.2, "neighbours_there_Å": "Ge 2.34, Ge 2.35, Se 2.44, Se 2.53, Se 2.54, Ge 3.04", "guest_moves_Å": 2.6, "film's_largest_move_Å": 1.0, "lesser_sites_passed": 2}, {"top_eV": 2.2, "neighbours_at_the_top_Å": "Se 2.45, Se 2.48, Ge 2.49, Ge 2.52, Se 2.58, Ge 2.97, Se 3.00", "next_site_eV": 1.33, "neighbours_there_Å": "Ge 2.34, Ge 2.36, Ge 2.38, Se 2.40, Se 2.49", "guest_moves_Å": 3.3, "film's_largest_move_Å": 1.4, "lesser_sites_passed": 1}], "film's_bonds_changed_at_the_end": {"broken": {"Ge–Ge": 2, "Ge–Se": 5}, "made": {"Ge–Se": 5, "Ge–Ge": 1}}, "lasting_change_in_the_film_eV": -0.36}}}, "doubts": ["Some of these results are doubtful; see the notes after them."], "notes_on_the_results": {"doubts": ["The highest top in cell 1 is the highest point of a pull or a band, as no saddle converged, so it's rough.", "At the highest top in cell 2, in PBEsol, a hole lies in the film, or in a new bond between its anions.", "At the highest top in cell 2, the program questions the state or energy in DD-PBE0 (gap_may_close)."]}, "run_times": ["further relaxations at one charge, in r²SCAN at the searches' cutoff, in our DFT code, 2 runs (105 atoms): 160 to 189 s each on one H100.", "a stretch of the search for hops, in r²SCAN at the searches' cutoff, in our DFT code, 4 runs (105 atoms): 432 to 618 s each on one H100.", "searches for saddles and their ends with a learned potential, and not DFT, 4 runs (105 atoms): 463 to 577 s each on one shared H100.", "saddles from proposed paths, in r²SCAN at the searches' cutoff, in our DFT code, 2 runs (105 atoms): 194 to 303 s each on one H100.", "bands that could complete a lower chain, in r²SCAN at the searches' cutoff, in our DFT code (105 atoms): 81 s on one H100.", "single points in r²SCAN, with the search for lower states, in our DFT code, 7 runs (104 to 105 atoms): 410 to 2,331 s each on 8 vCPUs (AMD EPYC 9755).", "single points in r²SCAN, then r²SCAN+rVV10, then PBEsol, with the search for lower states, in our DFT code, 6 runs (105 atoms): 754 to 1,523 s each on 8 vCPUs (AMD EPYC 9755).", "single points in HSE06, then DD-PBE0, with the search for lower states, in our DFT code, 6 runs (105 atoms): 49 to 76 s each on one H100.", "relaxations of the film with the guest taken out, in r²SCAN at the searches' cutoff, in our DFT code, 2 runs (104 atoms): 655 to 822 s each on 4 vCPUs (AMD EPYC 9755)."]}